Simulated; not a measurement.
{"formula": "LaSe", "space_group": "Fm-3m", "property": "orbital make-up of the electronic states", "method": {"name": "r²SCAN+rVV10, with Löwdin's projections of the states", "program": "our DFT code", "known_error": "In our tests on 61 crystals, our DFT code and VASP agreed within 0.05 eV on a centre and 1 point on a share nine times in ten, but another choice of orbitals often changes a share by 10 to 60% of itself, and typically moves a centre by 0.1 eV, or by 0.3 for an early metal's d and 0.7 for a metal's p."}, "notes": ["Our DFT code projects the states on free atoms' orbitals, made orthogonal by Löwdin's method, and our own script averages over energy, so counts and shares are approximate.", "A shell's centre is the mean energy of the middle 80% of its filled states, over all its element's atoms, and its marks are the means around their 10% and 90% points. Its count includes its share of the bonds, so a formally empty shell has one too.", "Energies are from the Fermi level, and states are counted down to −12 eV, or −17 for La 5d and Se 4p. A shell may have gaps between its marks, so its centre is a mean and needn't be a level. Weight in a distant band can pull a mark far out, and the centre too.", "Densities of states are of both spins, and are converged to about 5%, except beside narrow peaks and in dips. Those at the Fermi level are averaged over about 0.1 eV, so beside a steep edge they take in its tail.", "The rest of the states lies in shells that aren't named, such as most elements' outer s, or in no orbital, as between the atoms. Most metals' empty p shells aren't projected on, so their neighbours' counts and shares take in part of that weight.", "The d shell of La is wide enough to take in part of the neighbours' states, so its weight in the filled states and at the Fermi level can be too high.", "The f shell of La is empty in the free atom, so its count is mixed in from other states, and its weight in the filled states and at the Fermi level depends much on the projection.", "These states are calculated without spin–orbit coupling, which would split Se 4p."], "structure": {"cell": {"a": 6.08}, "sites": [["La", "4a", 0, 0, 0], ["Se", "4b", 0.5, 0.5, 0.5]], "relaxed_in": "r²SCAN+rVV10", "starting_structure": "a measured one from the Crystallography Open Database"}, "values": {"filled_shells": {"La 5d": {"electrons_per_atom": 2.1, "centre_eV": null, "lower_mark_eV": null, "upper_mark_eV": -0.3}, "La 4f": {"electrons_per_atom": 0.2, "centre_eV": -2.22, "lower_mark_eV": -4.7, "upper_mark_eV": -0.1}, "Se 4p": {"electrons_per_atom": 4.4, "centre_eV": -4.47, "lower_mark_eV": -5.3, "upper_mark_eV": -3.8}}, "states_at_the_fermi_level_per_eV_per_atom": 0.62, "mean_states_per_eV_per_atom_in_ranges_from_the_fermi_level": {"−1.5 to 0 eV": 0.32, "−0.3 to 0 eV": 0.54, "0 to 0.3 eV": 0.64, "0 to 1.5 eV": 1.35}, "shares_at_the_fermi_level_percent": {"La 5d": 71, "La 4f": 18, "Se 4p": 5, "the rest": 6}, "states_at_the_fermi_level_per_eV_per_atom_of_its_element": {"La 5d": 0.87, "La 4f": 0.23, "Se 4p": 0.066}}, "ground_state": {"method": "r²SCAN+rVV10", "program": "our DFT code", "energy_above_hull_meV_per_atom": 0, "magnetic_order": "none"}, "notes_on_the_results": {"notes": ["Part of La 5d lies far down, among the s bands, which pull its lower mark down to −9.2 eV, and can pull its centre too, which comes out at −3.29 eV, so neither is given as a value.", "Within 1.5 eV of the Fermi level the density of states, per eV and atom and averaged over about 0.1 eV, is highest (5.78) at the upper end of that range. Within 1.5 eV of the Fermi level it is lowest (0.11) at the lower end of that range."]}, "run_times": {"this_property": ["Our DFT code, r²SCAN+rVV10 single point with density of states (2 atoms, 10×10×10 k-mesh, 19×19×19 k-mesh for the density of states): 13 s on 4 vCPUs (Intel Xeon)."]}}